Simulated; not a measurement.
{"formula": "Ba2RhGe", "space_group": "R3m", "property": "magnetic moments under pressure", "method": {"name": "r²SCAN+rVV10, from cells of slightly less and more volume with the shape and atoms relaxed, at 0 K", "program": "dft", "known_error": "In our tests of r²SCAN on three strongly magnetic metals, the net moment's fall with pressure was within 12% of the measured one in two of them, but three times too small in YFe₂, and in 29 crystals whose d ln m/d ln V was 1 or more, another meta-GGA found no magnetic order in half, and typically differed by a factor of two in the rest."}, "notes": ["Its molecules, chains or layers are only weakly bound to one another, so the modulus, and any slope per GPa, is rough.", "The remaining notes are on the crystal's structure and ground state.", "r²SCAN+rVV10 can give a metal moments that are too large, or that the real one lacks, and can choose the wrong order."], "caution": "The crystal's structure or ground state is in some doubt; see the notes after the results.", "values": {"log_moment_slope_with_log_volume": -1.8, "hydrostatic_bulk_modulus_GPa": 17.4}, "structure": {"cell": {"a": 4.369, "c": 26.231}, "sites": [["Ba", "3a", 0, 0, 0], ["Ba", "3a", 0, 0, 0.1648], ["Rh", "3a", 0, 0, 0.4159], ["Ge", "3a", 0, 0, 0.7491]], "relaxed_in": "r²SCAN+rVV10", "starting_structure": "a calculated one from the Alexandria database"}, "ground_state": {"method": "r²SCAN+rVV10", "program": "dft", "energy_above_hull_meV_per_atom": 51, "magnetic_order": "antiferromagnetic"}, "notes_on_the_results": {"notes": ["With 2% less and more volume (steps of 0.02 in ln V), and the shape and atoms relaxed, in the same magnetic order, the pressure changes by +0.37 and −0.32 GPa, which is a bulk modulus of 17.4 GPa. Each 1% of volume changes a by 0.18% and c by 0.65%.", "The integral of the spin density's size, which is 0.18 μB per atom, changes by +3.56% when squeezed and by −3.62% when stretched, so d ln m/d ln V is −1.80.", "The remaining notes are on the crystal's structure and ground state.", "In its magnetic order, a distortion strains the crystal by up to 1.5% and shifts atoms by up to 0.05 Å, which is averaged out in the structure that is given."]}, "run_times": {"this_property": ["r²SCAN+rVV10 relaxation in a fixed cell, 9 runs (8 atoms, 320 k-points, spin-polarised): from 51 s (2 steps) to 1.9 min (4 steps) on 16 vCPUs, summing to 12 min."]}}